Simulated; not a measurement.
{"formula": "La5Sb3Br", "space_group": "P6_3/mcm", "property": "phonon-limited electrical resistivity", "method": {"name": "Harmonic phonons and their coupling to the electrons by linear response in PBEsol, with spin–orbit coupling, and then the Boltzmann equation, whose result our own script scales to the converged plasma energy", "program": "dft", "known_error": "In our tests on 16 heavy metals it gave 0.6 to 1.3 times the measured resistivities, and typically 0.85 times."}, "notes": ["The mesh of phonons stands for a supercell 13 Å wide. The electrons' smearing of 0.4 eV, with which the phonons were calculated, can hide a weak charge-density wave. For the sums over the Fermi surface, the phonons and their coupling were interpolated onto a much denser mesh.", "The resistivity that is given without an axis is the inverse of the conductivity's mean over directions, the mean free path is a mean too, and the plasma energy a root mean square.", "In our tests on 19 superconductors, which were without spin–orbit coupling, λ in PBEsol missed the value inferred from experiment by a factor of 1.4 on average.", "It's in PBEsol since we don't run r²SCAN's linear response with spin–orbit coupling."], "caution": "Some of these results are doubtful; see the notes after them.", "structure": {"cell": {"a": 9.639, "c": 6.756}, "sites": [["La", "4d", "1/3", "2/3", 0], ["La", "6g", 0.2756, 0, 0.25], ["Sb", "6g", 0.6181, 0, 0.25], ["Br", "2b", 0, 0, 0]], "relaxed_in": "r²SCAN+rVV10", "starting_structure": "a calculated one from the Materials Project"}, "values": {"resistivity_300K_microohm_cm": 60, "resistivity_by_axis_300K_microohm_cm": {"a": 120, "c": 30}, "resistivity_rise_300K_percent_per_K": 0.35, "resistivity_77K_microohm_cm": 12, "resistivity_of_8nm_wire_along_best_of_three_axes_300K_microohm_cm": 39, "current_weighted_mean_free_path_300K_nm": 5.8, "drude_lifetime_300K_fs": 15, "electronic_thermal_conductivity_by_wiedemann_franz_300K_W_per_m_K": 12, "plasma_energy_eV": 2.3, "plasma_energy_by_axis_eV": {"a": 1.6, "c": 3.4}, "root_mean_square_fermi_speed_1e6_m_per_s": 0.33, "states_of_both_spins_at_fermi_level_per_eV_per_atom": 0.55, "electron_phonon_coupling_lambda": 0.26, "transport_electron_phonon_coupling": 0.29, "phonon_energy_below_which_half_of_the_transport_coupling_lies_meV": 12, "phonon_energy_below_which_half_of_the_resistivity_at_77K_lies_meV": 11}, "ground_state": {"method": "r²SCAN+rVV10", "program": "dft", "energy_above_hull_meV_per_atom": 0, "magnetic_order": "none"}, "notes_on_the_results": {"notes": ["The values aren't for the structure given, but for the one to which it relaxes again in PBEsol without dispersion forces or spin–orbit coupling, where its volume is 3.5% smaller.", "The density of states is averaged over much less than 0.1 eV, and a mean over that range differs from it.", "In μΩ cm, the resistivity is 1207 times the transport coupling, λ_tr, over the square of the plasma energy in eV, times 0.98 for how fully 300 K excites the phonons, and times 0.98 for the rest: the current favours the states that scatter least, and the bands change within kT of the Fermi level. The rise with temperature and the value at 77 K are by Ziman's formula, which at 77 K lay 10 to 80% above the full Boltzmann equation in our tests.", "The wire is a square one along c, the best of three directions at right angles, whose walls scatter every electron diffusely. Wires in other directions may differ: in our two tests on cubic metals, they gave up to 7% more in NiAl, and about twice as much in ReO₃.", "The mean free path isn't scaled to the converged plasma energy, and its convergence with the mesh for the Fermi surface wasn't checked. With an eighth of the points on the mesh for the Fermi surface, the resistivity comes out 1% lower, and the wire's differs by 1%. The full mesh's density of states is within 3% of the converged one. The phonons' own mesh wasn't refined."]}, "run_times": {"this_property": ["PBEsol single point, 2 runs (18 atoms): 22 s (36 k-points) and 70 s (216 k-points) on 4 vCPUs (Intel Xeon).", "PBEsol relaxation (18 atoms, 96 k-points, 5 steps): 19 s on 16 vCPUs (Intel Xeon).", "PBEsol+SOC DFPT electron–phonon coupling with its ground state, Boltzmann resistivity and Eliashberg equations (18 atoms, 4×4×4 k-mesh, 2×2×2 q-mesh, 12×12×12 fine k- and q-mesh): 2.0 h on 60 vCPUs (Intel Xeon).", "Together these used 121 vCPU-hours."]}}